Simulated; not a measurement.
{"reaction": "Ir(C5Me5)(CO)2 → Ir(C5Me5)(CO) + CO", "what": "Loss of CO from dicarbonyl(pentamethylcyclopentadienyl)iridium as a neutral molecule, in the gas", "ligands": {"C5Me5": "pentamethylcyclopentadienyl", "CO": "carbonyl"}, "about": "Each species is calculated as one uncharged molecule in vacuum, in its lowest form found, whatever its form in a real solid, liquid or vapour. Molecules are chosen to fill series, and some have never been made.", "series": ["Loss of CO from Ir(CO)2Z as a neutral molecule, in the gas"], "method": {"program": "The DFT code, in Gaussian basis sets, with all electrons and scalar relativity (X2C).", "structures": "Shapes, conformers and spins were searched with the learned potential OrbMol-v2. The lowest few of each spin were then relaxed in PBE0-D3(BJ), which also gave the harmonic vibrations. That used x2c-TZVPPall on C and H, and the energies' basis on other atoms.", "energies": "Single points on those structures, each with a search for lower electronic states, in x2c-TZVPPall (quadruple zeta from K on) with added diffuse functions, and with no counterpoise correction. Open shells are unrestricted, and so is a singlet where that lowers it. Each species has the spin that is lowest in ωB97M-V, which is the main method. ωB97M(2) is a double hybrid. Its second-order term can fail badly for a partly filled d shell, above all in the first row.", "CCSD(T)": "On restricted Hartree–Fock orbitals, in x2c-TZVPPall, plus MP2's change on going to x2c-QZVPPall with added diffuse functions. Hf to Hg instead have cc-pwCVTZ-PP and cc-pwCVQZ-PP, with core potentials. The valence is correlated, with any shells just under it, and the rest is frozen. It isn't extrapolated to a complete basis.", "thermal_terms": "An ideal gas at 1 bar, of rigid rotors with PBE0-D3(BJ)'s unscaled harmonic vibrations. The entropy of modes under about 100 cm⁻¹ is damped by Grimme's formula. Only one conformer counts, so entropies and free energies of floppy molecules are rough. All the methods share these terms, and the spin–orbit shift.", "charges_and_bond_orders": "Intrinsic charges and spin populations come from the DFT code's own form of intrinsic atomic orbitals, and bond orders are Wiberg–Mayer indices in similar orbitals.", "spin_orbit_coupling": "Its shift is that of self-consistent two-component PBE0, in a triple-zeta basis with spin–orbit core potentials on heavy atoms. A light degenerate radical has its first-order lowering instead, and a free F, Cl or Br atom has its hydride's shift plus that lowering (an atom's from the DFT code's built-in PBE atom)."}, "check_against_measurements": "This reaction counts as unchecked, as the check had too few cases like it. On 25 measured binding enthalpies of neutral ligands (mostly CO on transition metals, and amines and ethers on group 13), ωB97M-V is off by a mean of 13 kJ/mol (12%), and misses the marks that were set beforehand.", "check_of_the_search": "Of 139 random reactions that were searched again, with 2.5 times the effort and other random starts, 0 of 263 species and 2 of 32 saddles came out over 4 kJ/mol lower. The largest fall in a barrier was 41 kJ/mol (13%). The reaction enthalpies moved by a mean of 0.1 kJ/mol (0.04%). That leaves out 1 whose repeat hadn't ended.", "doubts": ["Some of these results are doubtful; see the notes after them."], "products_less_reactants": {"enthalpy_at_298_K_kJ_per_mol": {"ωB97M-V": 267.2, "PBE0-D3(BJ)": 291.6, "r²SCAN-D4": 290.0, "ωB97M(2)": 288.5, "CCSD(T)": 276.8}, "agreement": "The 5 values agree on its sign. They span 24 kJ/mol, or 9% of ωB97M-V's.", "its_parts_kJ_per_mol": {"ωB97M-V electronic energy": 284.8, "spin–orbit shift": -8.6, "PBE0-D3(BJ) zero-point energy": -13.0, "heating to 298 K": 4.0}, "PBE0-D3(BJ)_entropy_at_298_K_J_per_mol_K": 173, "ωB97M-V_Gibbs_energy_at_1_bar_kJ_per_mol": {"298 K": 216, "500 K": 180, "700 K": 144}, "D3(BJ)_dispersion's_part_of_PBE0's_value_kJ_per_mol": 11.0}, "the_broken_bond_in_PBE0-D3(BJ)": {"ligand": "CO", "distances_Å": {"Ir–C": 1.843}, "bond_order": 1.12, "relaxed_force_constant_N_per_m": 441, "ligand's_intrinsic_charge_e": -0.17, "ligand's_Bader_charge_e": -0.22, "electronic_energy_to_part_the_unrelaxed_fragments_kJ_per_mol": 321, "their_relaxation_afterwards_kJ_per_mol": {"the rest": -8, "the ligand": -4}}, "ceilings_on_the_rate": {"method": "A rough ceiling, as no path was searched: the equilibrium constant, times the rate at which the two products would rejoin if every collision of hard spheres 5 Å across did so, and at most kT/h. A barrier to rejoining, a change of spin or the need to line up makes the real rate lower, perhaps by powers of ten. It's the forward rate alone, in the high-pressure limit, so a small molecule at a reactor's pressure can be far slower, and a surface far faster. The rates aren't checked against measurements, and an error of 10 kJ/mol changes one 8-fold at 300 °C. The methods share their entropies, whose error can be tenfold too, and isn't in the spread.", "200 °C": {"log10_of_the_rate_per_s": {"ωB97M-V": -10.5, "PBE0-D3(BJ)": -13.2, "r²SCAN-D4": -13.0, "ωB97M(2)": -12.8, "CCSD(T)": -11.5}, "spread_across_methods_in_powers_of_ten": 2.7, "in_ωB97M-V": {"set_by": "the products' parting", "ΔH_kJ_per_mol": 267, "log10_of_the_prefactor_of_exp(−ΔH/RT)_per_s": 19.0}}, "300 °C": {"log10_of_the_rate_per_s": {"ωB97M-V": -5.4, "PBE0-D3(BJ)": -7.6, "r²SCAN-D4": -7.4, "ωB97M(2)": -7.3, "CCSD(T)": -6.2}, "spread_across_methods_in_powers_of_ten": 2.2, "in_ωB97M-V": {"set_by": "the products' parting", "ΔH_kJ_per_mol": 266, "log10_of_the_prefactor_of_exp(−ΔH/RT)_per_s": 18.9}}, "400 °C": {"log10_of_the_rate_per_s": {"ωB97M-V": -1.8, "PBE0-D3(BJ)": -3.7, "r²SCAN-D4": -3.5, "ωB97M(2)": -3.4, "CCSD(T)": -2.5}, "spread_across_methods_in_powers_of_ten": 1.9, "in_ωB97M-V": {"set_by": "the products' parting", "ΔH_kJ_per_mol": 265, "log10_of_the_prefactor_of_exp(−ΔH/RT)_per_s": 18.8}}}, "species": [{"species": "Ir(C5Me5)(CO)2", "name": "dicarbonyl(pentamethylcyclopentadienyl)iridium", "formula": "C12H15IrO2", "spin": "singlet", "spins_tried": ["singlet", "triplet"], "starts_relaxed": {"by the learned potential": 30, "by DFT, until clearly higher": 2}, "in_PBE0-D3(BJ)": {"bonds_to_the_centre": [{"ligand": "C5Me5", "count": 1, "binds": "by 5 of its 5 possible donor atoms", "distances_Å": {"Ir–C": [2.234, 2.238, 2.271, 2.277, 2.278]}, "sum_of_those_bonds'_orders": 1.03, "ligand's_intrinsic_charge_e": -0.29}, {"ligand": "CO", "count": 2, "distances_Å": {"Ir–C": 1.843}, "bond_order": 1.12, "relaxed_force_constant_N_per_m": 441, "ligand's_intrinsic_charge_e": -0.17}], "angles_degrees": {"C–Ir–C": [89], "C–Ir–C5Me5": [136]}, "centre's_charge_e": {"intrinsic": 0.62, "Bader": 0.53}, "dipole_moment_D": 5.09, "highest_filled_level_eV": -5.42, "orbital_gap_eV": 4.89, "zero_point_energy_kJ_per_mol": 631.0, "entropy_at_298_K_J_per_mol_K": 560, "strongest_harmonic_infrared_bands_[cm⁻¹,km/mol]": [[2054, 930], [2116, 1030], [3040, 105], [3049, 62], [3149, 51]], "atoms_Å": "Ir 0.000 0.000 0.000; C 1.130 -2.640 -1.794; C 0.558 -2.147 -0.511; C 1.287 -1.767 0.642; C 2.768 -1.785 0.796; C 0.335 -1.439 1.676; C 0.679 -1.080 3.081; C -0.984 -1.676 1.175; C -2.250 -1.614 1.955; C -0.848 -2.062 -0.193; C -1.962 -2.469 -1.096; H 0.486 -2.399 -2.639; H 2.108 -2.201 -1.988; H 1.250 -3.728 -1.770; H 3.105 -2.760 1.163; H 3.269 -1.594 -0.152; H 3.105 -1.032 1.507; H 0.800 -1.982 3.687; H 1.610 -0.518 3.134; H -0.102 -0.473 3.538; H -3.095 -1.347 1.321; H -2.470 -2.582 2.415; H -2.190 -0.874 2.752; H -2.882 -1.939 -0.856; H -2.158 -3.541 -1.001; H -1.725 -2.269 -2.141; C -0.670 0.905 -1.459; O -1.099 1.451 -2.375; C 0.589 1.611 0.673; O 0.960 2.607 1.112"}}, {"species": "Ir(C5Me5)(CO)", "name": "carbonyl(pentamethylcyclopentadienyl)iridium", "formula": "C11H15IrO", "spin": "triplet", "⟨S²⟩_in_ωB97M-V": 2.007, "spins_tried": ["singlet", "triplet"], "electronic_energies_of_other_low_spins_over_this_one_kJ_per_mol": {"broken-symmetry singlet (a mixture of spins, with ⟨S²⟩ = 0.68 in ωB97M-V)": {"ωB97M-V": 9.3, "PBE0-D3(BJ)": 8.6, "r²SCAN-D4": 9.6, "ωB97M(2)": 7.4}}, "starts_relaxed": {"by the learned potential": 82, "by DFT, until clearly higher": 2}, "in_PBE0-D3(BJ)": {"bonds_to_the_centre": [{"ligand": "C5Me5", "count": 1, "binds": "by 5 of its 5 possible donor atoms", "distances_Å": {"Ir–C": [2.226, 2.231, 2.234, 2.234, 2.235]}, "sum_of_those_bonds'_orders": 1.52, "ligand's_intrinsic_charge_e": -0.2}, {"ligand": "CO", "count": 1, "distances_Å": {"Ir–C": 1.844}, "bond_order": 1.25, "relaxed_force_constant_N_per_m": 415, "ligand's_intrinsic_charge_e": -0.22}], "angles_degrees": {"C–Ir–C5Me5": [142]}, "centre's_charge_e": {"intrinsic": 0.42, "Bader": 0.31}, "centre's_intrinsic_spin_population": 1.14, "dipole_moment_D": 4.58, "highest_filled_level_eV": -4.94, "orbital_gap_eV": 2.55, "zero_point_energy_kJ_per_mol": 604.6, "entropy_at_298_K_J_per_mol_K": 536, "strongest_harmonic_infrared_bands_[cm⁻¹,km/mol]": [[1040, 38], [1524, 41], [2055, 1303], [3039, 162], [3147, 50]], "atoms_Å": "Ir 0.000 0.000 0.000; C 2.579 -1.181 1.751; C 1.962 -0.987 0.412; C 1.104 -1.915 -0.262; C 0.700 -3.258 0.241; C 0.807 -1.378 -1.558; C 0.020 -2.053 -2.623; C 1.470 -0.115 -1.678; C 1.486 0.750 -2.888; C 2.183 0.129 -0.458; C 3.071 1.289 -0.180; H 3.544 -1.690 1.660; H 2.752 -0.228 2.250; H 1.944 -1.786 2.397; H 1.434 -4.018 -0.044; H -0.265 -3.561 -0.165; H 0.617 -3.268 1.327; H -0.750 -2.697 -2.201; H -0.469 -1.330 -3.274; H 0.670 -2.677 -3.246; H 0.557 0.662 -3.451; H 1.615 1.799 -2.625; H 2.308 0.470 -3.554; H 3.091 1.527 0.883; H 4.097 1.076 -0.496; H 2.738 2.180 -0.712; C -0.833 1.642 0.102; O -1.302 2.694 0.126"}}, {"species": "CO", "name": "carbon monoxide", "formula": "CO", "smiles": "[C-]#[O+]", "spin": "singlet"}], "notes_on_the_results": {"doubts": ["In ωB97M-V the broken-symmetry singlet (a mixture of spins, with ⟨S²⟩ = 0.68 in ωB97M-V) of Ir(C5Me5)(CO) is only 9 kJ/mol higher, which is too little to be sure of its spin."]}, "run_times": ["search over shapes, conformers and spins, with the learned potential OrbMol-v2, 3 runs (2 to 30 atoms): 11 to 398 s each on 4 vCPUs (AMD EPYC, Intel Xeon).", "PBE0-D3(BJ) relaxations and vibrations, in the DFT code, 2 runs (28 to 30 atoms): 586 to 1,200 s each on 16 vCPUs (AMD EPYC).", "single points in four functionals, with PBE0's charges and bond orders, in the DFT code, 3 runs (28 to 30 atoms): 241 to 574 s each on 16 vCPUs (AMD EPYC).", "PBE0-D3(BJ) relaxations and vibrations, in the DFT code (2 atoms): 6 s on 4 vCPUs (AMD EPYC).", "single points in four functionals, with PBE0's charges and bond orders, in the DFT code (2 atoms): 9 s on 4 vCPUs (AMD EPYC).", "PBE0 single points without and with spin–orbit coupling, in the DFT code (30 atoms): 32 s on 16 vCPUs (AMD EPYC).", "CCSD(T) in a triple-zeta basis, and MP2 in a quadruple-zeta one, in the DFT code, 2 runs (28 to 30 atoms): 132 to 494 s each on one H200.", "PBE0 single points without and with spin–orbit coupling, in the DFT code (28 atoms): 249 s on 8 vCPUs (AMD EPYC).", "PBE0 single points without and with spin–orbit coupling, in the DFT code (2 atoms): 3 s on 4 vCPUs (AMD EPYC).", "CCSD(T) in a triple-zeta basis, and MP2 in a quadruple-zeta one, in the DFT code (2 atoms): 3 s on 4 vCPUs (AMD EPYC).", "PBE0-D3(BJ) single points of the two unrelaxed fragments, in the DFT code (28 atoms): 36 s on 8 vCPUs (AMD EPYC)."]}